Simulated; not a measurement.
{"formula": "TiVO4", "space_group": "P1", "property": "electric field gradients and quadrupole couplings", "method": {"name": "r²SCAN+U (U = 1.4 eV on Ti and 1 eV on V)", "program": "dft", "known_error": "In our tests on 74 crystals, none a known magnet or with a U, 83 quadrupole couplings lay typically 10% from the measured ones, but small ones can be far off, and in four salts with nearly degenerate d orbitals Fe's Mössbauer splittings were mostly 1.6 to 3 times too large."}, "notes": ["The gradients are for atoms at rest. Vzz is the tensor's principal value of largest size. A coupling is the size of eQVzz/h, for the isotope's tabulated quadrupole moment Q (Stone, IAEA, INDC(NDS)-0833, 2021). A site's number counts its element's sites in the structure's order.", "The gradients are those of the magnetic state, whose order, uneven filling of the orbitals or slight distortion can give a site a gradient or an asymmetry that the structure's symmetry forbids. Where it makes a site's atoms differ, the largest is given. An NQR line leaves out the hyperfine field of that order, which would split it.", "The remaining notes are on the crystal's structure and ground state.", "r²SCAN+U can choose the wrong magnetic order, or give one to a crystal that really has none.", "A U can give moments to a compound with one d electron that really has none, as it does the metal SrVO₃, and VO₂, whose ions really pair."], "caution": "Some of these results are doubtful; see the notes after them.", "values": {"sites": {"Ti1": {"Vzz_1e21_V_per_m2": -3.05, "asymmetry": 0.5, "isotope": "49Ti", "quadrupole_coupling_size_MHz": 18.2, "highest_NQR_line_MHz": 3.8}, "Ti2": {"Vzz_1e21_V_per_m2": 3.32, "asymmetry": 0.86, "isotope": "49Ti", "quadrupole_coupling_size_MHz": 19.8, "highest_NQR_line_MHz": 3.91}, "Ti3": {"Vzz_1e21_V_per_m2": 3.42, "asymmetry": 0.19, "isotope": "49Ti", "quadrupole_coupling_size_MHz": 20.4, "highest_NQR_line_MHz": 4.36}, "Ti4": {"Vzz_1e21_V_per_m2": 2.93, "asymmetry": 0.1, "isotope": "49Ti", "quadrupole_coupling_size_MHz": 17.5, "highest_NQR_line_MHz": 3.74}, "V1": {"Vzz_1e21_V_per_m2": 5.01, "asymmetry": 0.26, "Vzz_axis": "towards a neighbouring O", "isotope": "51V", "quadrupole_coupling_size_MHz": 6.3, "highest_NQR_line_MHz": 1.34}, "V2": {"Vzz_1e21_V_per_m2": 5.04, "asymmetry": 0.1, "Vzz_axis": "towards a neighbouring O", "isotope": "51V", "quadrupole_coupling_size_MHz": 6.33, "highest_NQR_line_MHz": 1.36}, "V3": {"Vzz_1e21_V_per_m2": 6.13, "asymmetry": 0.22, "Vzz_axis": "towards a neighbouring O", "isotope": "51V", "quadrupole_coupling_size_MHz": 7.7, "highest_NQR_line_MHz": 1.64}, "V4": {"Vzz_1e21_V_per_m2": 5.77, "asymmetry": 0.19, "Vzz_axis": "towards a neighbouring O", "isotope": "51V", "quadrupole_coupling_size_MHz": 7.25, "highest_NQR_line_MHz": 1.55}, "O1": {"Vzz_1e21_V_per_m2": -3.05, "asymmetry": 0.44, "isotope": "17O", "quadrupole_coupling_size_MHz": 1.89, "highest_NQR_line_MHz": 0.547}, "O2": {"Vzz_1e21_V_per_m2": -1.65, "asymmetry": 0.58, "isotope": "17O", "quadrupole_coupling_size_MHz": 1.02, "highest_NQR_line_MHz": 0.29}, "O3": {"Vzz_1e21_V_per_m2": 2.73, "asymmetry": 0.26, "isotope": "17O", "quadrupole_coupling_size_MHz": 1.69, "highest_NQR_line_MHz": 0.5}, "O4": {"Vzz_1e21_V_per_m2": -1.81, "asymmetry": 0.36, "isotope": "17O", "quadrupole_coupling_size_MHz": 1.12, "highest_NQR_line_MHz": 0.328}, "O5": {"Vzz_1e21_V_per_m2": -3.26, "asymmetry": 0.46, "isotope": "17O", "quadrupole_coupling_size_MHz": 2.02, "highest_NQR_line_MHz": 0.583}, "O6": {"Vzz_1e21_V_per_m2": 3.52, "asymmetry": 0.4, "isotope": "17O", "quadrupole_coupling_size_MHz": 2.18, "highest_NQR_line_MHz": 0.634}, "O7": {"Vzz_1e21_V_per_m2": 3.71, "asymmetry": 0.46, "isotope": "17O", "quadrupole_coupling_size_MHz": 2.3, "highest_NQR_line_MHz": 0.663}, "O8": {"Vzz_1e21_V_per_m2": 3.03, "asymmetry": 0.2, "isotope": "17O", "quadrupole_coupling_size_MHz": 1.88, "highest_NQR_line_MHz": 0.558}, "O9": {"Vzz_1e21_V_per_m2": -3.08, "asymmetry": 0.41, "isotope": "17O", "quadrupole_coupling_size_MHz": 1.91, "highest_NQR_line_MHz": 0.555}, "O10": {"Vzz_1e21_V_per_m2": -1.88, "asymmetry": 0.61, "isotope": "17O", "quadrupole_coupling_size_MHz": 1.17, "highest_NQR_line_MHz": 0.329}, "O11": {"Vzz_1e21_V_per_m2": -1.9, "asymmetry": 0.61, "isotope": "17O", "quadrupole_coupling_size_MHz": 1.18, "highest_NQR_line_MHz": 0.332}, "O12": {"Vzz_1e21_V_per_m2": 2.92, "asymmetry": 0.21, "isotope": "17O", "quadrupole_coupling_size_MHz": 1.81, "highest_NQR_line_MHz": 0.537}, "O13": {"Vzz_1e21_V_per_m2": 3.36, "asymmetry": 0.43, "isotope": "17O", "quadrupole_coupling_size_MHz": 2.08, "highest_NQR_line_MHz": 0.604}, "O14": {"Vzz_1e21_V_per_m2": -2.97, "asymmetry": 0.29, "isotope": "17O", "quadrupole_coupling_size_MHz": 1.84, "highest_NQR_line_MHz": 0.543}, "O15": {"Vzz_1e21_V_per_m2": 3.65, "asymmetry": 0.59, "isotope": "17O", "quadrupole_coupling_size_MHz": 2.26, "highest_NQR_line_MHz": 0.641}, "O16": {"Vzz_1e21_V_per_m2": 3.26, "asymmetry": 0.14, "isotope": "17O", "quadrupole_coupling_size_MHz": 2.02, "highest_NQR_line_MHz": 0.603}}}, "structure": {"cell": {"a": 5.498, "b": 7.505, "c": 7.599, "alpha": 103.99, "beta": 101.98, "gamma": 110.32}, "sites": [["Ti", "1a", 0, 0, 0], ["Ti", "1a", 0.0182, 0.5133, 0.9964], ["Ti", "1a", 0.5097, 0.7589, 0.4852], ["Ti", "1a", 0.5066, 0.2552, 0.5117], ["V", "1a", 0.3954, 0.3338, 0.8935], ["V", "1a", 0.3974, 0.8363, 0.8767], ["V", "1a", 0.8915, 0.581, 0.392], ["V", "1a", 0.8988, 0.089, 0.3782], ["O", "1a", 0.0736, 0.7736, 0.9845], ["O", "1a", 0.085, 0.2673, 0.9741], ["O", "1a", 0.1788, 0.6976, 0.5967], ["O", "1a", 0.1894, 0.1264, 0.2757], ["O", "1a", 0.1931, 0.6186, 0.2687], ["O", "1a", 0.2077, 0.2118, 0.6145], ["O", "1a", 0.3229, 0.5681, 0.8958], ["O", "1a", 0.3276, 0.0521, 0.8886], ["O", "1a", 0.5679, 0.0199, 0.4812], ["O", "1a", 0.583, 0.5178, 0.4734], ["O", "1a", 0.6816, 0.8659, 0.7679], ["O", "1a", 0.6874, 0.4523, 0.1037], ["O", "1a", 0.7007, 0.9572, 0.1032], ["O", "1a", 0.7059, 0.3795, 0.7747], ["O", "1a", 0.8208, 0.8165, 0.3941], ["O", "1a", 0.8271, 0.3037, 0.3921]], "relaxed_in": "r²SCAN+U (U = 1.4 eV on Ti and 1 eV on V)", "starting_structure": "a calculated one from the Materials Project"}, "ground_state": {"method": "r²SCAN+U", "program": "dft", "energy_above_hull_meV_per_atom": 28, "magnetic_order": "ferromagnetic"}, "notes_on_the_results": {"notes": ["By Löwdin's projections, V2's d orbitals hold 3.15 electrons, and dxy + dx²−y² − (dxz + dyz)/2 − dz² is +0.53, with z along the axis of Vzz; V3's d orbitals hold 3.15 electrons, and dxy + dx²−y² − (dxz + dyz)/2 − dz² is +0.51, with z along the axis of Vzz; V4's d orbitals hold 3.15 electrons, and dxy + dx²−y² − (dxz + dyz)/2 − dz² is +0.55, with z along the axis of Vzz. These counts move charge from anions to cations, so they compare only between sites with like neighbours, and to about 0.03 electron. A positive imbalance makes Vzz more positive, but uneven p orbitals, which aren't counted, often outweigh it.", "Where the asymmetry is near 1, Vzz's sign and axis say little.", "The remaining notes are on the crystal's structure and ground state.", "Another structure of this formula, one from Alexandria in space group C2/m, lies 23 meV per atom below the crystal.", "The electrons with a U may settle in several states, and this is the lowest that a search found in this cell."]}, "run_times": {"this_property": ["r²SCAN+U single point with electric field gradients (24 atoms, 144 k-points, spin-polarised): 1.7 min on 16 vCPUs (AMD EPYC).", "r²SCAN+U single point (24 atoms, 144 k-points, spin-polarised): 94 s on 16 vCPUs (AMD EPYC).", "Together these used 53 vCPU-minutes."]}}